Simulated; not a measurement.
{"formula": "GdCo2SiC", "space_group": "Cmcm", "property": "relaxed structure and formation energy", "method": {"name": "r²SCAN", "program": "dft", "known_error": "On alloys and other crystals with few anions or none in our tests, it missed measured formation enthalpies by 0.05 eV per atom and volumes by 1.5% on average. Its competing phases and elements may have used any of our builds. Put on one zero, their energies agreed within 0.13 meV per atom in nine of ten, but about one magnetic run in fifty ended in another state."}, "notes": ["A learned potential took the relaxation's first steps, and DFT finished it. No distortion of lower symmetry was looked for, except any that an order of spins or orbitals brings, so the crystal may be unstable against one.", "The hull is built from a list of measured and predicted phases of these elements, in the same method. Most of those were relaxed by a learned potential and then loosely by DFT, which in a few left the potential's cell as it was.", "In our tests the cohesive energies of 22 transition metals missed by 0.4 eV per atom on average, and a compound carries its elements' errors in proportion.", "The states at the Fermi level are averaged over about 0.1 eV.", "Our list of phases has no other structure of this formula, so none was compared.", "r²SCAN puts the magnetic metals Cr, Fe and Co too low in energy beside many of their compounds, so one that has been made can seem unstable, most of all where that element is among its competing phases. In our tests, the formation energies of CoSb, Co₂P, Zr₂Co, HfCo₂, FeGe, FeSi and Cr₃Si lay about 0.1 to 0.2 eV per atom above measured ones, but those of Pt's alloys with Cr or Fe (CrPt₃, FePt, FePt₃ and Fe₃Pt) lay about as far below.", "r²SCAN can choose the wrong magnetic order in a metal."], "values": {"formation_energy_eV_per_atom": -0.508, "energy_above_hull_meV_per_atom": 0, "cohesive_energy_eV_per_atom": 5.66, "band_gap_eV": 0.0, "states_at_fermi_level_per_eV_per_atom": 0.31, "unenhanced_sommerfeld_coefficient_mJ_per_K2_per_mol_of_atoms": 0.72, "density_g_per_cm3": 8.02, "volume_Å3_per_atom": 13.05, "magnetic_order": "antiferromagnetic", "kind_of_order_is_decided_in_this_method": true, "net_moment_μB_per_formula_unit": 0.0, "dimensions_of_bonding": 3, "is_polar": false, "nearest_neighbours_Å": {"Co–C": 1.75, "Co–Si": 2.35, "Gd–C": 2.57}, "neighbours": {"Gd": "4 C at 2.57 Å, 3 Si (1 at 2.92 and 2 at 2.96 Å), 10 Co (4 at 3.01, 4 at 3.21 and 2 at 3.22 Å) and 2 Gd at 3.52 Å", "Co": "1 C at 1.75 Å, 3 Si (1 at 2.35 and 2 at 2.37 Å), 3 Co (1 at 2.58 and 2 at 2.71 Å) and 5 Gd (2 at 3.01, 2 at 3.21 and 1 at 3.22 Å)", "Si": "6 Co (2 at 2.35 and 4 at 2.37 Å) and 3 Gd (1 at 2.92 and 2 at 2.96 Å)", "C": "2 Co at 1.75 Å (180° apart) and 4 Gd at 2.57 Å [CCo₂Gd₄ octahedron, angles 86 to 94°]"}, "shortest_distances_of_other_pairs_Å": {"Si–Si": 3.75}, "lowest_mixture_of_other_formulas": [{"formula": "GdCo2Si2", "space_group": "I4/mmm", "share_of_atoms": 0.5, "formation_energy_eV_per_atom": -0.726, "structure_is_from": "the Materials Project"}, {"formula": "GdCoC2", "space_group": "Cc", "share_of_atoms": 0.4, "formation_energy_eV_per_atom": -0.346, "structure_is_by_analogy": true}, {"formula": "Co", "share_of_atoms": 0.1}], "energy_above_that_mixture_meV_per_atom": -6}, "structure": {"cell": {"a": 3.745, "b": 10.427, "c": 6.684}, "sites": [["Gd", "4c", 0, 0.4469, 0.25], ["Co", "8f", 0, 0.1637, 0.0567], ["Si", "4c", 0, 0.7268, 0.25], ["C", "4a", 0, 0, 0]], "relaxed_in": "r²SCAN", "before_relaxation": {"source": "a guess, made by putting other elements into another crystal's structure, and relaxing or resizing it with learned potentials", "space_group": "Cmcm", "cell": {"a": 3.737, "b": 10.45, "c": 6.683}, "sites": [["Gd", "4c", 0, 0.4472, 0.25], ["Co", "8f", 0, 0.1641, 0.0581], ["Si", "4c", 0, 0.7265, 0.25], ["C", "4a", 0, 0, 0]]}}, "notes_on_the_results": {"notes": ["Through its 4 C, Gd shares edges with 4 Gd, and corners with 4 Gd (Gd–C–Gd 180°). That count leaves out Co and Si.", "The formation energy is relative to ferromagnetic hcp Gd, ferromagnetic fcc Co (lower in r²SCAN than its usual form), diamond Si and graphite.", "The relaxed crystal is itself among the listed phases, one built by analogy with a form of YCo₂SiC."]}, "run_times": {"relaxation_and_ground_state": ["The learned potential PET-OMat, first guess at the structure, which DFT may not use (10 atoms): 7 s on 4 vCPUs (Intel Xeon).", "r²SCAN single point, 5 runs (10 atoms, spin-polarised): from 12 s (72 k-points) to 34 s (240 k-points, light settings) on 4 vCPUs (Intel Xeon), summing to 2.0 min.", "r²SCAN single point, 11 runs (spin-polarised): from 18 s (10 atoms, 750 k-points) to 82 s (20 atoms, 400 k-points) on 16 vCPUs, summing to 6.1 min.", "r²SCAN relaxation, 4 runs (spin-polarised): from 23 s (10 atoms, 300 k-points, 6 steps) to 51 s (10 atoms, 750 k-points, 3 steps) on 16 vCPUs (Intel Xeon), summing to 2.3 min.", "r²SCAN single point with band energies (10 atoms, 800 k-points, bands at 301 k-points, spin-polarised): 1.7 min on 16 vCPUs (Intel Xeon).", "Together these used 2.8 vCPU-hours."]}}